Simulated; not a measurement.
{"formula": "BeSiAs2", "space_group": "I-42d", "property": "Pockels effect", "method": {"name": "r²SCAN perturbation theory for χ⁽²⁾, the Raman tensors, the Born charges and the vibrations at Γ, in a clamped cell at 0 K and at low optical frequency", "program": "The DFT code, with our own scripts for combining those by Veithen, Gonze and Ghosez's formula", "known_error": "In our tests on three crystals whose gaps in r²SCAN are under 1.5 eV, CdSe's r was 0.9 times the measured one, GaAs's 1.4 times, and CuCl's had the wrong sign."}, "notes": ["r is in Voigt's notation, with x, y and z along a, b and c. Symmetry gives the entries that aren't listed, and all change sign in the inverted crystal.", "Each largest value is over all polarisations of the light and directions of the field. The field's sense, which isn't given, is the one that makes r positive, and its parts' signs follow that.", "A field E changes the refractive index n by −n³rE/2.", "The remaining notes are on the crystal's structure and ground state.", "The gap in r²SCAN is typically 20 to 30% too narrow, by our tests."], "values": {"largest_r_pm_per_V": 0.94, "largest_n3r_pm_per_V": 28.0, "largest_n3r_over_the_permittivity_along_the_field_pm_per_V": 2.63, "of_the_largest_r": {"light_polarised": "at θ = 57° from z and φ = 45° from x", "field": "at θ = 50° from z and φ = 45° from x", "electrons_part_pm_per_V": 1.36, "ions_part_pm_per_V": -0.42, "clamped_permittivity_along_the_field": 10.6, "vibrations_that_give_most": [{"frequency_cm-1": 518, "part_pm_per_V": -0.29, "kinetic_energy": "91% on Be"}, {"frequency_cm-1": 530, "part_pm_per_V": -0.16, "kinetic_energy": "87% on Be and 11% on As"}, {"frequency_cm-1": 172, "part_pm_per_V": 0.14, "kinetic_energy": "83% on As and 12% on Si"}]}, "r_pm_per_V": {"r63": -0.85, "r41": -0.79}, "electrons_parts_pm_per_V": {"r63": -1.18, "r41": -1.17}, "ions_parts_pm_per_V": {"r63": 0.33, "r41": 0.38}, "refractive_indices_for_light_polarised": {"across c": 3.099, "along c": 3.115}}, "structure": {"cell": {"a": 5.334, "c": 10.645}, "sites": [["Be", "4a", 0, 0, 0], ["Si", "4b", 0, 0, 0.5], ["As", "8d", 0.2331, 0.25, 0.125]], "relaxed_in": "r²SCAN", "starting_structure": "a calculated one from the Materials Project"}, "ground_state": {"method": "r²SCAN", "program": "dft", "energy_above_hull_meV_per_atom": 0, "magnetic_order": "none"}, "notes_on_the_results": {"notes": ["The electrons' response keeps r²SCAN's own gap, which is about 1.3 eV on its k-mesh, though a mesh can miss the band edges. The cell is clamped, as above its acoustic resonances, so the part that a piezoelectric strain adds is left out.", "The product n³r is largest for about the same light and field as r.", "The ratio of n³r to the clamped permittivity along the field is largest for about the same light and field as r."]}, "run_times": {"this_property": ["r²SCAN DFPT Raman tensors and χ⁽²⁾ with their ground state (8 atoms, 5×5×5 k-mesh, 640-point non-uniform k-mesh for the field's response in a reduced basis): 25 min on 16 vCPUs (AMD EPYC).", "r²SCAN DFPT Γ-point phonons, permittivity and Born charges with their ground state (8 atoms, 147 k-points, 960-point k-mesh for the field's response in a reduced basis): 5.3 min on 16 vCPUs (Intel Xeon).", "Together these used 8.2 vCPU-hours."]}}